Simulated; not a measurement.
{"formula": "Zr2Co2Pd", "space_group": "P4/mbm", "property": "optical response and colour of a metal", "method": {"name": "r²SCAN", "program": "dft", "known_error": "In our tests on 21 metals, its reflectance near 633 nm missed the measured one by 4 percentage points in the median, but by 19 to 28 in copper, TiN and AuAl₂, and in an earlier test by 38 in VN."}, "notes": ["The spectrum is that of independent particles, without local fields or spin–orbit coupling. The free electrons' damping isn't calculated, but taken as 0.1 eV. The transitions between bands are smeared by 0.1 eV, and their lifetimes, which would smooth peaks and dips, are left out.", "A reflectance is a flat surface's at normal incidence, and the colour is that of its mirror reflection in daylight. They and ε are means over polarisations. The film is free-standing and has that mean ε, and the sunlight is AM1.5G. The sphere is far smaller than the wavelength, and a value for a range is a mean over photon energy.", "These are the figures of the magnetic order that is given, and can change much with that order. The plasma energy and colour can be far off if the moments are false.", "The lowest plasmon is taken as the first energy at which ε₁ rises through zero with an ε₂ under 2, or under 5 if that zero is sharp. The strongest peak of energy loss can lie far higher. Over 8 eV ε₁ often grazes zero, so the plasmon can be many eV wide, and another zero could have counted. Its energy hasn't been tested against measurement.", "The remaining notes are on the crystal's structure and ground state.", "r²SCAN puts the magnetic metals Cr, Fe and Co too low in energy beside many of their compounds, so one that has been made can seem unstable, most of all where that element is among its competing phases.", "r²SCAN can give a metal moments that are too large, or that the real one lacks, and can choose the wrong order."], "caution": "The crystal's structure or ground state is in some doubt; see the notes after the results.", "structure": {"cell": {"a": 6.99, "c": 3.276}, "sites": [["Zr", "4g", 0.1797, 0.6797, 0], ["Co", "4h", 0.3814, 0.8814, 0.5], ["Pd", "2b", 0, 0, 0.5]], "relaxed_in": "r²SCAN", "starting_structure": "a calculated one from the Alexandria database"}, "values": {"unscreened_plasma_energy_of_free_electrons_eV": 2.65, "polarisation_of_plasmon_and_onset": "none, as they are those of the mean ε", "lowest_plasmon_eV": 14.73, "interband_onset_eV": null, "reflectance_percent": {"450 nm": 53, "550 nm": 57, "633 nm": 59, "650 nm": 58}, "permittivity_at_633_nm": {"ε1": 1.7, "ε2": 30}, "interband_ε2": {"0.5 eV": 71, "0.75 eV": 40, "1 eV": 43, "1.25 eV": 37, "1.5 eV": 30, "2 eV": 29, "3 eV": 18, "5 eV": 9.4}, "colour_CIELAB": {"L*": 80, "a*": 0, "b*": 4, "C*": 4}, "sunlight_absorbed_by_an_opaque_piece_percent": 41, "daylight_through_a_10_nm_film_percent": 18, "width_of_hyperbolic_range_eV": 0.0, "absorption_of_a_small_sphere_in_water_um2_per_um3": {"400 to 700 nm": 12, "700 to 1350 nm": 4.1}, "mean_interband_ε2_from_800_to_2500_nm": 42}, "ground_state": {"method": "r²SCAN", "program": "dft", "energy_above_hull_meV_per_atom": 85, "magnetic_order": "antiferromagnetic", "kind_of_order_is_decided_in_this_method": false}, "notes_on_the_results": {"notes": ["The free electrons' plasma energy is 2.65 eV (2.6 across c and 2.7 along c). The mean ε₁ first rises through zero at 0.72 eV, but with an ε₂ of 43 that is too damped to count as a plasmon. The lowest zero that is sharp, or has little loss, is the plasmon at 14.73 eV.", "The mean ε₂ of the transitions between bands is already over 1 at 0.3 eV, the lowest energy that is looked at, so no onset is given. A clear window, in which it stays under 1 just above the plasmon, is looked for only where the plasmon lies under 5 eV.", "At 633 nm, by axis, ε is 3.8 + 29i across c and −2.4 + 31i along c. Depending on the polarisation, it reflects 57% across c and 62% along c, a contrast of 5 points.", "The absorption of a small sphere of it in water has no strong, clear peak between 0.5 and 5 eV, but rises to 56 μm² per μm³ by 5 eV. The sphere's plasmon needs ε₁ near −3.5 and a small ε₂.", "From 1.74 eV to 2.13 eV, ε₁ is negative for one polarisation and positive for another, and that is the widest of several such stretches. But to count as hyperbolic it has to be larger in size than ε₂ in both, and no such range is 0.05 eV wide. Within that stretch it comes nearest at 1.99 eV, where ε is 2.5 + 28i across c and −2.7 + 31i along c.", "The remaining notes are on the crystal's structure and ground state.", "The magnetic order is undecided, since the lowest states are too close to rank with confidence."]}, "run_times": {"this_property": ["r²SCAN single point with independent-particle optics (10 atoms, 550 k-points, 275-point k-mesh for the optics, 176 bands, k·p interpolation between the k-points, spin-polarised): 75 s on 16 vCPUs (AMD EPYC)."]}}